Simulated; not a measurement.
{"formula": "Ba2ZnSn3", "space_group": "Pmm2", "property": "Bader charges", "method": {"name": "r²SCAN, with Bader's analysis of the density", "program": "our DFT code", "known_error": "In our tests on over 100 crystals, our DFT code's and VASP's mean charges of an element differed by 0.01 e in the median, and by about 0.3 e at most, in perchlorates, where our DFT code's match a calculation with all the electrons."}, "notes": ["A Bader charge is not an oxidation state: in a salt it's usually smaller, and in an alloy it also counts how the atoms share the space.", "Our own script averages the atoms' charges, and gives any maximum of the density on a bond between two like atoms of a non-metal or metalloid to those atoms.", "Electrons between the atoms, as in an electride, count as an atom's unless the density has a maximum there.", "The values leave out spin–orbit coupling."], "values": {"mean_charges_e": {"Ba": 1.24, "Zn": -0.24, "Sn": -0.75}, "mean_basin_volumes_Å3": {"Ba": 30.8, "Zn": 25.4, "Sn": 38.1}}, "structure": {"cell": {"a": 4.759, "b": 5.162, "c": 8.193}, "sites": [["Ba", "1a", 0, 0, 0], ["Ba", "1c", 0.5, 0, 0.4844], ["Zn", "1b", 0, 0.5, 0.6703], ["Sn", "1b", 0, 0.5, 0.3488], ["Sn", "1d", 0.5, 0.5, 0.1539], ["Sn", "1d", 0.5, 0.5, 0.8034]], "relaxed_in": "r²SCAN", "starting_structure": "a calculated one from the Alexandria database"}, "ground_state": {"method": "r²SCAN", "program": "our DFT code", "energy_above_hull_meV_per_atom": 41, "magnetic_order": "none"}, "notes_on_the_results": {"notes": ["The remaining notes are on the crystal's structure and ground state.", "Another structure of this formula, one from Alexandria in space group Fmmm, lies 14 meV per atom below the crystal."]}, "run_times": {"this_property": ["Our DFT code, r²SCAN single point with Bader charges (6 atoms, 432 k-points): 25 s on 4 vCPUs (AMD EPYC)."]}}